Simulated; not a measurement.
{"formula": "SiC", "space_group": "R3m", "property": "point defect", "of": {"defect": "interstitial C"}, "method": {"name": "HSE06 supercell at one k-point, with the atoms held where r²SCAN left them after a search in PBEsol, and corrected for its size", "program": "VASP 6.6.1, with our DFT code for the band gap and the permittivities, and pydefect 0.10.1 for the correction", "known_error": "This sort of defect wasn't checked systematically, but donors' levels deeper than 0.1 eV were 0.3 eV from measured ones on average, and anion vacancies' 0.5 eV."}, "notes": ["Charges from +4 to −2 were calculated, in a supercell of 126 atoms whose images lie 9.2 Å apart. There, at one mean-value k-point, away from Γ, VASP relaxed 31 defect structures with PBEsol, and then, with r²SCAN, the best at each charge that the defect held. A relaxation stops, often at its first step in the second functional, once it is predicted to gain under 4 meV more in the first or 8 meV in the second, and that gain is counted. One that runs out of steps may have up to 50 meV left. The size correction (after Kumagai and Oba) uses a static permittivity of 9.8 to 10.2 by axis.", "Each charge's spin was chosen at a k-point that splits degenerate levels, and in PBEsol unless another came close there, so a higher one may be the true one. Only its likeliest places were calculated, so a lower one may have been missed. Only the nearest neighbours are listed, so longer bonds may be left out.", "The remaining notes are on the crystal's structure and ground state.", "The gap in r²SCAN is typically 20 to 30% too narrow, by our tests."], "caution": "Some of these results are doubtful; see the notes after them.", "values": {"host_band_gap_eV": 2.74, "stable_charges": [2, 1, 0], "transition_levels": [{"charges": "+2/+1", "above_valence_band_eV": 0.73, "below_conduction_band_eV": 2.01}, {"charges": "+1/0", "above_valence_band_eV": 1.57, "below_conduction_band_eV": 1.16}]}, "structure": {"cell": {"a": 3.079, "c": 52.864}, "sites": [["Si", "3a", 0, 0, 0], ["Si", "3a", 0, 0, 0.0953], ["Si", "3a", 0, 0, 0.2381], ["Si", "3a", 0, 0, 0.381], ["Si", "3a", 0, 0, 0.5238], ["Si", "3a", 0, 0, 0.6191], ["Si", "3a", 0, 0, 0.8095], ["C", "3a", 0, 0, 0.0357], ["C", "3a", 0, 0, 0.131], ["C", "3a", 0, 0, 0.2739], ["C", "3a", 0, 0, 0.4168], ["C", "3a", 0, 0, 0.5595], ["C", "3a", 0, 0, 0.6548], ["C", "3a", 0, 0, 0.8453]], "relaxed_in": "r²SCAN", "starting_structure": "a calculated one from the Materials Project"}, "ground_state": {"method": "r²SCAN", "program": "our DFT code", "energy_above_hull_meV_per_atom": 0, "magnetic_order": "none"}, "notes_on_the_results": {"notes": ["VASP then ran HSE06 on four of the defect's structures and on the perfect cell, with the atoms held. Those are the states that were stable in r²SCAN or might become so, and the hybrid hasn't tested any other charge. The valence-band top is the perfect cell's highest level, moved by r²SCAN's step from its k-point to the true top, and the gap of 2.7 eV is HSE06's by our DFT code.", "As the Fermi level rises through the gap, the defect's charge goes from +2 to +1, then 0. (+2/+1) lies 0.73 eV above the valence-band top and 2.01 eV below the conduction-band bottom. (+1/0) lies 1.57 eV above the valence-band top and 1.16 eV below the conduction-band bottom. No negative state was found to be stable in the gap (though the crossing (0/−1) lies only 0.07 eV inside the conduction band).", "Counting from the valence-band top, the study from r²SCAN's energies, in the same gap, has (+2/+1) at 0.79 eV; (+1/0) at 1.59 eV.", "At a charge of +2, it has 1 C at 1.27 Å, and one C atom has moved 0.7 Å away from it. At a charge of +1, with one unpaired electron and 55% of the atoms' spin on one C, it has 1 C at 1.31 Å. At a charge of 0, with two unpaired electrons and 69% of the atoms' spin on two C, it has 1 C at 1.35 Å.", "At a charge of +2, HSE06 leaves a force of 1.1 eV/Å, net of any in the perfect cell, on an atom, so that state might gain up to some tenths of an eV by relaxing.", "HSE06 often makes so wide a gap too narrow, by a few tenths of an eV or, in the widest, by over 2 eV, so levels may lie further from one edge or both than is given, and one just inside the true gap may be missed."]}, "run_times": {"this_property": ["Our DFT code, r²SCAN single point (14 atoms, 64 k-points): 6 s on 4 vCPUs (AMD EPYC).", "Our DFT code, HSE06 single point with band energies (14 atoms, 64 k-points, bands at 1 k-point): 23 s on 16 vCPUs (AMD EPYC).", "Our DFT code, r²SCAN single point with band energies (14 atoms, 169 k-points, bands at 4 k-points): 10 s on 4 vCPUs (AMD EPYC).", "Our DFT code, r²SCAN DFPT Γ-point phonons, permittivity and Born charges with their ground state (14 atoms, 64 k-points, further k-points of its own for the field's response): 23 s on 16 vCPUs (AMD EPYC).", "pydefect, finite-size charge corrections, 33 runs: 2 to 4 s each on 4 vCPUs, summing to 1.7 min.", "Its runs, timed or not, include those on the perfect crystal, and the semilocal search for the defect's structures."]}}